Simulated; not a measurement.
{"formula": "PrScO3", "space_group": "Pnma", "property": "relaxed structure and ground state", "method": {"name": "PBEsol", "program": "our DFT code", "in_general": "The crystal is relaxed with density functional theory in our DFT code, a plane-wave PAW code, using PBEsol, a GGA functional, with spin. DFT starts from a learned potential's guess (PET-MAD or PET-OMat) where that lies near the starting structure, and from the starting structure too where the guess goes far. A few collinear magnetic orders are tried wherever a moment survives, and the relaxation keeps the starting symmetry unless such an order lowers it. All this is at 0 K, for perfectly ordered crystals, without zero-point energy, spin–orbit coupling, a Hubbard U or long-range dispersion forces.", "caveats": ["Holding 4f in the core can leave false steps in formation energy against La and Lu, which keep it in the valence. We haven't measured them in PBEsol. A frozen 4f shell overstates the lanthanides' contraction. In our r²SCAN tests against measured cells, insulators' volumes were typically 2% too large with Pr or Nd and 1 to 2% too small with Dy to Tm, against 0.5% too large with Y, La or Lu.", "Our PAW files hold the 4f electrons of Pr in the core, as those of a trivalent ion, so its 4f moments and levels are left out unless a method treats that shell by name."]}, "notes": ["Pr is calculated as trivalent, with its 4f electrons held in the core, so their moment and levels are left out. Its PAW file is pslibrary's, regenerated by Quantum ESPRESSO 7.5's atomic code with an added f projector that was set by agreement with VASP.", "Holding 4f in the core can leave false steps in formation energy against La and Lu, which keep it in the valence. We haven't measured them in PBEsol. A frozen 4f shell overstates the lanthanides' contraction. In our r²SCAN tests against measured cells, insulators' volumes were typically 2% too large with Pr or Nd and 1 to 2% too small with Dy to Tm, against 0.5% too large with Y, La or Lu."], "structure": {"cell": {"a": 5.784, "b": 8.007, "c": 5.584}, "sites": [["Pr", "4c", 0.0545, 0.25, 0.4848], ["Sc", "4a", 0, 0, 0], ["O", "4c", 0.4633, 0.25, 0.6042], ["O", "8d", 0.2026, 0.5555, 0.7019]], "relaxed_in": "PBEsol", "starting_structure": "a measured one from the Crystallography Open Database", "before_relaxation": {"space_group": "Pnma", "cell": {"a": 5.78, "b": 8.025, "c": 5.608}, "sites": [["Pr", "4c", 0.0507, 0.25, 0.4879], ["Sc", "4a", 0, 0, 0], ["O", "4c", 0.4605, 0.25, 0.6052], ["O", "8d", 0.1992, 0.5555, 0.6977]]}}, "values": {"volume_Å3_per_atom": 12.93, "density_g_per_cm3": 6.01, "formation_energy_eV_per_atom": -3.531, "band_gap_eV": 4.34, "least_direct_gap_eV": 4.34, "magnetic_order_without_4f_moments": "none"}, "measured": ["Measured at 298 K: a = 5.780 Å, b = 8.025 Å and c = 5.608 Å (Gesing et al., Zeitschrift für Kristallographie - New Crystal Structures 224, 365, 2009; COD 8103032). The relaxed volume is 0.6% smaller. In the measured cell, the relaxed fractional coordinates put every atom within 0.04 Å of its measured place."], "notes_on_the_results": {"notes": ["Relaxed PrScO₃: space group Pnma, 20 atoms in the primitive cell, 12.93 Å³ per atom, 6.01 g/cm³", "Neighbours: Pr has 8 O at 2.35 to 2.86 Å [1 more O at 3.33 Å]. Sc has 6 O (2 at 2.08 and 4 at 2.10 Å) [ScO₆ octahedron]. O1 has 2 Sc at 2.10 Å (146° apart) and 2 Pr at 2.35 and 2.46 Å. O2 has 2 Sc at 2.08 and 2.10 Å (147° apart) and 3 Pr (1 at 2.39, 1 at 2.63 and 1 at 2.86 Å). The shortest Pr–Sc distance is 3.26 Å and Pr–Pr 3.90 Å.", "Formation energy: −3.531 eV per atom, from double hcp Pr (space group P6_3/mmc), hcp Sc (space group P6_3/mmc) and O₂ molecules.", "Magnetism: no moments survive from a start with parallel spins. Pr's 4f moment is left out, since its 4f electrons are held in the core.", "Band gap (PBEsol): 4.34 eV, direct, at Γ."]}, "run_times": {"this_calculation": ["Our DFT code, PBEsol single point, 2 runs (20 atoms): 18 s (150 k-points) and 27 s (36 k-points, spin-polarised) on 4 vCPUs (Intel Xeon).", "Our DFT code, PBEsol relaxation (20 atoms, 36 k-points, 6 steps): 42 s on 4 vCPUs (Intel Xeon).", "Our DFT code, PBEsol single point with band energies (20 atoms, 36 k-points, bands at 72 k-points): 5 s on 16 vCPUs (AMD EPYC).", "Our DFT code, PBEsol single point with band energies, 3 runs (20 atoms, 36 k-points): from 11 s (bands at 10 k-points) to 17 s (bands at 20 k-points) on 4 vCPUs (Intel Xeon), summing to 40 s.", "Together these used 9.8 vCPU-minutes."]}}